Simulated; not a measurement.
{"material": "ReO₃ on 3C-SiC(110)", "family": "contacts to silicon carbide", "design": {"semiconductor": "3C-SiC", "face": "(110)", "contact": "ReO3"}, "name": "ReO₃ on 3C-SiC(110)", "semiconductor": "3C-SiC", "semiconductor_face": "(110)", "contact": "ReO3", "contact_structure": "relaxed from COD 1010031", "contact_space_group": "Pm-3m", "spin": "none, so any magnetic order is left out", "terminating_element": null, "segregated_element": null, "method": "Periodic cells of alternating semiconductor and contact, each with two interfaces and its own orientation of the contact, which takes the strain. The learned potential PET-MAD chose each cell's endings and arrangement. Our DFT code then relaxed all but the semiconductor's middle in r²SCAN (PAW, 480 eV). A barrier joins r²SCAN's Fermi level to the bulk's HSE06 band edges through the electrostatic potential in that middle, with spin–orbit coupling in the valence edge. It and the interface energy are means of the cell's two interfaces. The interface energy is against the bulk semiconductor and the strained contact, whose strain energy is the learned potential's, at the chemical potentials given, which are in the middle of any range that is left free, and against the pure element for any added atoms. That with no reservoir has each cell at the potentials that favour it least, of those that the two crystals allow. A relaxation has settled once its forces are under 0.12 eV/Å and the next step promises under 0.03 eV, or once they are under 0.35 eV/Å and two steps have gained under 0.03 eV.", "check_against_measurements": {"summary": "This method failed its comparison with measurements on such contacts. Against 8 published barriers of cleanly laid or reacted contacts on bare 6H-SiC, it was 0.39 eV off (root mean square), and 0.18 eV too high on average. Seven more, on oxygen-covered 3C-SiC, were 0.71 eV too low. Over all 15, the difference between two contacts was 0.51 eV off, which is worse than the 0.41 eV of predicting none, and had the right sign in only 12 of 23 pairs that differ by 0.2 eV or more. Most compounds, and interface energies, are unchecked. The calculated gaps are 0.11 to 0.14 eV under the measured ones in Hara's thesis (Kyoto University). So these values are this method's, and aren't known to be a real contact's.", "properties": {}}, "notes": ["every interface is clean and at 0 K; the search lets the outer 3 to 4 Å of each crystal mix, which for a reactive metal can take up most or all of the contact, as that may be only 11 Å thick", "the search is short and can miss the lowest arrangement, and the barriers have no image lowering or band bending", "the k-mesh is shifted to leave out the zone's centre, so states at a band's very edge aren't sampled; a negative barrier means that the Fermi level lies in the band, and its size is rough", "VASP supplied the band edges' small steps from the k-mesh to the true extrema, and the spin–orbit shift"], "caution": "Some of these results are doubtful; see the notes after them.", "electron_barrier_eV": 0.86, "hole_barrier_eV": 1.36, "hse06_band_gap_eV": 2.22, "interface_energy_J_per_m2": -2.18, "interface_energy_with_no_reservoir_J_per_m2": -0.33, "values_are": "means over the cells", "cells_without_a_result": 0, "barrier_standard_error_eV": 0.36, "barrier_standard_error_is": "from the difference between a cell's two interfaces", "chemical_potentials_against_the_elements_eV": {"Si": -0.36, "C": -0.36, "Re": -3.53, "O": -1.18}, "cells": [{"contact_face": "(110)", "contact_strains_percent": [0.7, 0.7], "area_angstrom2": 40.2, "formula": "C34O37Re10Si37", "electron_barrier_eV": 0.86, "hole_barrier_eV": 1.36, "interface_energy_J_per_m2": -2.18, "rough_electron_barriers_at_the_semiconductors_upper_and_lower_faces_from_the_field_in_its_middle_eV": [1.22, 0.5], "k_mesh": [6, 4, 1], "largest_force_eV_per_angstrom": 0.151, "relaxation_settled": true, "thickest_mixed_layer_angstrom": 0.5, "contact_atoms": 47, "contact_atoms_over_3.6_angstrom_from_the_semiconductors": 30, "structure_from_the_learned_potential": {"lattice_angstrom": [[3.079, 4.354, 0.0], [-6.157, 4.354, 0.0], [2.531, -2.098, 34.247]], "species": ["O", "O", "O", "O", "Re", "Re", "O", "O", "O", "O", "Si", "O", "O", "O", "Si", "Si", "C", "C", "Si", "C", "Si", "C", "Si", "C", "Si", "Si", "C", "Si", "C", "Si", "C", "Si", "C", "Si", "C", "Si", "C", "Si", "C", "Si", "C", "Si", "C", "Si", "C", "Si", "C", "Si", "C", "Si", "C", "Si", "C", "Si", "C", "Si", "C", "Si", "C", "Si", "C", "Si", "C", "Si", "C", "Si", "C", "Si", "C", "Si", "C", "Si", "C", "Si", "C", "C", "Si", "Si", "C", "Si", "C", "O", "O", "Si", "Si", "C", "O", "O", "O", "O", "O", "Re", "O", "Re", "O", "O", "O", "O", "O", "O", "Re", "Re", "O", "O", "O", "O", "O", "O", "Re", "Re", "O", "O", "O", "O", "O", "O", "Re", "Re"], "cartesian_positions_angstrom": [[-3.157, 3.408, -14.114], [1.549, 3.712, -14.103], [-1.633, 5.543, -13.649], [0.088, 1.592, -13.599], [2.262, 4.61, -12.783], [-0.754, 6.869, -12.764], [-2.332, 7.899, -12.73], [0.748, 5.748, -12.584], [-3.173, 3.656, -11.307], [1.731, 3.643, -11.197], [-3.13, 4.498, -9.946], [-1.835, 5.553, -9.866], [-1.48, 1.306, -9.75], [-4.47, 5.422, -9.685], [1.592, 4.045, -9.64], [-1.627, 6.593, -8.556], [0.172, 3.274, -8.532], [-3.093, 3.29, -8.519], [-1.468, 2.333, -8.483], [-3.226, 7.612, -8.466], [-4.616, 6.367, -8.323], [-1.55, 5.459, -6.999], [0.039, 4.4, -6.98], [-1.514, 1.166, -6.95], [3.031, 4.329, -6.917], [-3.073, 4.323, -6.914], [-4.634, 5.346, -6.839], [-1.542, 6.52, -5.403], [-3.073, 3.252, -5.384], [-4.629, 6.523, -5.365], [-3.094, 7.601, -5.385], [-1.526, 2.192, -5.381], [0.01, 3.295, -5.417], [-3.079, 4.354, -3.848], [-1.539, 5.442, -3.848], [-6.157, 4.354, -3.848], [-4.618, 5.442, -3.848], [0.0, 4.354, -3.848], [-1.539, 1.088, -3.848], [-1.539, 6.531, -2.309], [-3.079, 3.265, -2.309], [-4.618, 6.531, -2.309], [-3.079, 7.619, -2.309], [-1.539, 2.177, -2.309], [0.0, 3.265, -2.309], [-3.079, 4.354, -0.77], [-1.539, 5.442, -0.77], [-6.157, 4.354, -0.77], [-4.618, 5.442, -0.77], [0.0, 4.354, -0.77], [-1.539, 1.088, -0.77], [-1.539, 6.531, 0.77], [-3.079, 3.265, 0.77], [-4.618, 6.531, 0.77], [-3.079, 7.619, 0.77], [-1.539, 2.177, 0.77], [0.0, 3.265, 0.77], [-3.079, 4.354, 2.309], [-1.539, 5.442, 2.309], [-6.157, 4.354, 2.309], [-4.618, 5.442, 2.309], [0.0, 4.354, 2.309], [-1.539, 1.088, 2.309], [-1.539, 6.531, 3.848], [-3.079, 3.265, 3.848], [-4.618, 6.531, 3.848], [-3.079, 7.619, 3.848], [-1.539, 2.177, 3.848], [0.0, 3.265, 3.848], [-3.098, 4.356, 5.388], [-1.527, 5.413, 5.412], [-6.168, 4.34, 5.428], [-4.635, 5.417, 5.342], [0.027, 4.366, 5.408], [-1.535, 1.132, 5.401], [-3.108, 7.512, 6.787], [-4.586, 6.503, 6.868], [-1.544, 2.272, 6.931], [-3.125, 3.294, 6.963], [-1.606, 6.561, 6.957], [0.08, 3.253, 6.964], [-4.637, 5.458, 8.152], [-1.679, 1.262, 8.203], [-3.416, 4.422, 8.448], [0.54, 4.266, 8.479], [-1.88, 5.499, 8.62], [-0.922, 4.592, 9.09], [-2.252, 6.318, 9.664], [1.336, 3.732, 9.799], [-3.551, 3.726, 9.89], [0.216, 5.774, 11.141], [-1.319, 6.947, 11.208], [-2.809, 8.104, 11.374], [1.746, 4.712, 11.387], [-0.483, 1.767, 12.152], [-3.578, 3.513, 12.596], [-2.132, 5.724, 12.348], [1.077, 3.817, 12.731], [-1.292, 3.661, 13.89], [-4.443, 5.781, 13.728], [-2.847, 4.737, 13.788], [0.199, 2.521, 13.884], [-2.069, 5.996, 14.936], [0.915, 3.408, 15.345], [-3.57, 3.774, 15.257], [-0.682, 1.246, 14.867], [0.187, 5.783, 16.346], [-2.855, 8.018, 16.475], [-1.34, 6.896, 16.386], [1.746, 4.724, 16.424], [-3.718, 3.423, 17.92], [-0.491, 1.674, 17.488], [-2.198, 5.639, 17.515], [1.087, 3.849, 17.958], [-1.332, 3.651, 19.067], [-4.429, 5.793, 18.948], [-2.889, 4.703, 18.952], [0.218, 2.57, 18.975]]}, "structure_relaxed_in_r2scan": {"lattice_angstrom": [[3.079, 4.354, 0.0], [-6.157, 4.354, 0.0], [2.555, -2.066, 34.464]], "species": ["O", "O", "O", "O", "Re", "Re", "O", "O", "O", "O", "Si", "O", "O", "O", "Si", "Si", "C", "C", "Si", "C", "Si", "C", "Si", "C", "Si", "Si", "C", "Si", "C", "Si", "C", "Si", "C", "Si", "C", "Si", "C", "Si", "C", "Si", "C", "Si", "C", "Si", "C", "Si", "C", "Si", "C", "Si", "C", "Si", "C", "Si", "C", "Si", "C", "Si", "C", "Si", "C", "Si", "C", "Si", "C", "Si", "C", "Si", "C", "Si", "C", "Si", "C", "Si", "C", "C", "Si", "Si", "C", "Si", "C", "O", "O", "Si", "Si", "C", "O", "O", "O", "O", "O", "Re", "O", "Re", "O", "O", "O", "O", "O", "O", "Re", "Re", "O", "O", "O", "O", "O", "O", "Re", "Re", "O", "O", "O", "O", "O", "O", "Re", "Re"], "cartesian_positions_angstrom": [[-3.104, 3.558, -14.016], [1.423, 3.52, -13.984], [-1.576, 5.724, -13.889], [-0.1, 1.363, -13.954], [2.183, 4.551, -12.802], [-0.756, 6.92, -12.765], [-2.363, 7.915, -12.666], [0.713, 5.736, -12.583], [-3.159, 3.685, -11.304], [1.651, 3.611, -11.2], [-3.119, 4.496, -9.929], [-1.829, 5.554, -9.861], [-1.48, 1.295, -9.753], [-4.459, 5.421, -9.674], [1.579, 4.033, -9.644], [-1.621, 6.589, -8.55], [0.166, 3.263, -8.53], [-3.089, 3.284, -8.512], [-1.472, 2.318, -8.482], [-3.222, 7.612, -8.476], [-4.612, 6.371, -8.32], [-1.546, 5.453, -6.996], [0.043, 4.392, -6.981], [-1.516, 1.163, -6.949], [3.03, 4.328, -6.922], [-3.074, 4.323, -6.912], [-4.636, 5.345, -6.841], [-1.543, 6.522, -5.407], [-3.071, 3.25, -5.38], [-4.63, 6.52, -5.368], [-3.096, 7.601, -5.385], [-1.525, 2.191, -5.382], [0.009, 3.294, -5.411], [-3.079, 4.354, -3.848], [-1.539, 5.442, -3.848], [-6.157, 4.354, -3.848], [-4.618, 5.442, -3.848], [0.0, 4.354, -3.848], [-1.539, 1.088, -3.848], [-1.539, 6.531, -2.309], [-3.079, 3.265, -2.309], [-4.618, 6.531, -2.309], [-3.079, 7.619, -2.309], [-1.539, 2.177, -2.309], [0.0, 3.265, -2.309], [-3.079, 4.354, -0.77], [-1.539, 5.442, -0.77], [-6.157, 4.354, -0.77], [-4.618, 5.442, -0.77], [0.0, 4.354, -0.77], [-1.539, 1.088, -0.77], [-1.539, 6.531, 0.77], [-3.079, 3.265, 0.77], [-4.618, 6.531, 0.77], [-3.079, 7.619, 0.77], [-1.539, 2.177, 0.77], [0.0, 3.265, 0.77], [-3.079, 4.354, 2.309], [-1.539, 5.442, 2.309], [-6.157, 4.354, 2.309], [-4.618, 5.442, 2.309], [0.0, 4.354, 2.309], [-1.539, 1.088, 2.309], [-1.539, 6.531, 3.848], [-3.079, 3.265, 3.848], [-4.618, 6.531, 3.848], [-3.079, 7.619, 3.848], [-1.539, 2.177, 3.848], [0.0, 3.265, 3.848], [-3.091, 4.356, 5.384], [-1.525, 5.414, 5.418], [-6.172, 4.353, 5.408], [-4.633, 5.414, 5.339], [0.029, 4.357, 5.412], [-1.537, 1.132, 5.406], [-3.111, 7.512, 6.778], [-4.601, 6.491, 6.856], [-1.547, 2.25, 6.939], [-3.111, 3.298, 6.958], [-1.588, 6.568, 6.947], [0.07, 3.236, 6.971], [-4.632, 5.45, 8.137], [-1.697, 1.232, 8.209], [-3.408, 4.417, 8.432], [0.507, 4.24, 8.488], [-1.878, 5.538, 8.64], [-0.948, 4.624, 9.09], [-2.258, 6.325, 9.69], [1.239, 3.65, 9.814], [-3.527, 3.722, 9.863], [0.196, 5.795, 11.116], [-1.317, 6.985, 11.209], [-2.826, 8.161, 11.298], [1.705, 4.696, 11.377], [-0.634, 1.574, 12.482], [-3.576, 3.641, 12.51], [-2.114, 5.861, 12.47], [0.978, 3.688, 12.603], [-1.316, 3.704, 13.898], [-4.454, 5.829, 13.821], [-2.874, 4.776, 13.818], [0.173, 2.566, 13.924], [-2.137, 5.892, 15.138], [0.96, 3.599, 15.278], [-3.656, 3.679, 15.163], [-0.627, 1.43, 15.134], [0.181, 5.836, 16.479], [-2.876, 8.039, 16.528], [-1.357, 6.923, 16.452], [1.74, 4.77, 16.524], [-3.666, 3.616, 17.827], [-0.548, 1.576, 17.773], [-2.138, 5.805, 17.785], [1.012, 3.767, 17.922], [-1.35, 3.676, 19.169], [-4.429, 5.846, 19.122], [-2.921, 4.718, 19.081], [0.222, 2.63, 19.144]]}}], "notes_on_the_results": {"notes": ["a negative interface energy may mean that the two crystals gain by reacting, or may come from where a free chemical potential was put in its range. The barrier is that of the arrangements found, and another search could give a different one", "the search could add or remove atoms at the chemical potentials given, as if from a reservoir, and the interface energy includes what that gained; had the two crystals been their only source, with pure elements left over, the same cells would give −0.33 J/m², or less if those elements reacted in turn"]}, "run_times": ["structure search with the learned potential PET-MAD (118 atoms): 872 s on 16 vCPUs (AMD EPYC).", "r²SCAN relaxation in our DFT code (118 atoms): 241 s on 16 vCPUs (Intel Xeon).", "r²SCAN single point in our DFT code (118 atoms): 419 s on 16 vCPUs (Intel Xeon)."]}